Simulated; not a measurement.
{"formula": "SrAlSbO5", "space_group": "C2/c", "property": "electric field gradients and quadrupole couplings", "method": {"name": "r²SCAN", "program": "dft", "known_error": "In our tests on 74 crystals, 83 quadrupole couplings of various elements lay typically 10% from the measured ones, and within 25% four times in five, though small ones can be far off."}, "notes": ["The gradients are for atoms at rest. Vzz is the tensor's principal value of largest size. A coupling is the size of eQVzz/h, for the isotope's tabulated quadrupole moment Q (Stone, IAEA, INDC(NDS)-0833, 2021). A site's number counts its element's sites in the structure's order.", "Spin–orbit coupling is left out, which can move the gradients at and beside Sb. In our tests it moved some heavy elements' by next to nothing, and Bi's in Bi₂Se₃ by over half.", "The remaining notes are on the crystal's structure and ground state.", "The gap in r²SCAN is typically 20 to 30% too narrow, by our tests."], "structure": {"cell": {"a": 6.85, "b": 9.165, "c": 7.327, "beta": 114.54}, "sites": [["Sr", "4e", 0, 0.3355, 0.25], ["Al", "4e", 0, 0.689, 0.25], ["Sb", "4a", 0, 0, 0], ["O", "4e", 0, 0.0714, 0.25], ["O", "8f", 0.0965, 0.2003, 0.6068], ["O", "8f", 0.1968, 0.4342, 0.9094]], "relaxed_in": "r²SCAN", "starting_structure": "a calculated one from the Alexandria database"}, "values": {"sites": {"Sr": {"Vzz_1e21_V_per_m2": 13.3, "asymmetry": 0.32, "isotope": "87Sr", "quadrupole_coupling_size_MHz": 97.7, "highest_NQR_line_MHz": 16.2}, "Al": {"Vzz_1e21_V_per_m2": -0.81, "asymmetry": 0.56, "isotope": "27Al", "quadrupole_coupling_size_MHz": 2.86, "highest_NQR_line_MHz": 0.813}, "Sb": {"Vzz_1e21_V_per_m2": 3.35, "asymmetry": 0.49, "Vzz_axis": "at 74° to its shortest bond (to O)", "isotope": "121Sb", "quadrupole_coupling_size_MHz": 43.9, "highest_NQR_line_MHz": 12.6}, "O1": {"Vzz_1e21_V_per_m2": 12.0, "asymmetry": 0.44, "isotope": "17O", "quadrupole_coupling_size_MHz": 7.42, "highest_NQR_line_MHz": 2.15}, "O2": {"Vzz_1e21_V_per_m2": 8.33, "asymmetry": 0.19, "isotope": "17O", "quadrupole_coupling_size_MHz": 5.16, "highest_NQR_line_MHz": 1.54}, "O3": {"Vzz_1e21_V_per_m2": 9.1, "asymmetry": 0.18, "isotope": "17O", "quadrupole_coupling_size_MHz": 5.63, "highest_NQR_line_MHz": 1.68}}}, "ground_state": {"method": "r²SCAN", "program": "dft", "energy_above_hull_meV_per_atom": 1, "magnetic_order": "none"}, "notes_on_the_results": {"notes": ["By Löwdin's projections, Sb's p orbital along the axis of Vzz holds 0.57 electrons, and the two across it 0.58 each on average. These counts move charge from anions to cations, so they compare only between sites with like neighbours, and to about 0.03 electron. In our tests an imbalance of under 0.2 electron followed the gradient poorly."]}, "run_times": {"this_property": ["r²SCAN single point with electric field gradients (16 atoms, 175 k-points): 5 s on 16 vCPUs (AMD EPYC).", "r²SCAN single point (16 atoms, 175 k-points): 10 s on 16 vCPUs (AMD EPYC).", "Together these used 4.0 vCPU-minutes."]}}